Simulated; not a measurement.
{"material": "amorphous Si₆₁Al₃₀Ge₉ oxide", "nominal_atomic_percent": {"Al": 10.53, "Ge": 3.16, "O": 64.91, "Si": 21.4}, "how_its_cells_were_made": "The learned potential PET-MAD-S 1.6 cooled 6 melts of about 99 atoms (starting temperature 3900 to 4300 K) at 85 to 95 K/ps, with its pressure corrected to DFT's, to 45% of their starting temperature, and then to 300 K in a few ps. VASP, in r²SCAN+rVV10 without spin, then relaxed each glass's atoms and volume at 0 K. Springs kept the hot anions from pairing. So fast a quench leaves more disorder than a real glass has, and the composition may really crystallise or unmix.", "cell": "Number 4 of 6. One cell's values scatter about the glass's.", "atoms_in_the_cell": {"Al": 12, "Ge": 3, "O": 66, "Si": 21}, "structure": {"method": "A learned potential's quench, last relaxed in r²SCAN+rVV10 by our DFT code.", "cubic_cell_side_angstrom": 11.255, "positions_angstrom": {"Al": [[3.22, 7.42, 4.41], [10.05, 6.11, 8.0], [10.73, 8.91, 6.65], [4.36, 9.98, 0.29], [2.69, 2.0, 4.79], [6.84, 2.42, 2.8], [8.99, 10.27, 0.47], [8.13, 2.92, 11.11], [10.13, 4.74, 10.94], [7.01, 9.52, 2.42], [4.67, 9.98, 4.94], [5.27, 1.76, 0.02]], "Ge": [[10.95, 1.44, 10.9], [4.54, 0.43, 2.69], [1.49, 6.46, 6.66]], "O": [[7.96, 10.44, 5.27], [7.59, 8.48, 3.65], [1.33, 9.08, 0.84], [2.27, 3.33, 3.84], [7.94, 0.02, 10.72], [1.11, 0.96, 4.73], [1.93, 4.41, 10.51], [8.33, 4.7, 10.7], [10.15, 5.61, 3.91], [10.86, 3.26, 4.97], [2.0, 5.71, 8.16], [6.75, 6.77, 10.85], [1.26, 5.42, 2.82], [6.42, 5.07, 8.85], [5.69, 1.5, 1.8], [10.03, 0.59, 0.9], [7.07, 8.18, 6.2], [4.81, 8.16, 4.91], [3.58, 10.99, 1.47], [5.19, 6.44, 6.95], [8.02, 8.77, 0.92], [10.12, 9.48, 10.72], [6.53, 6.08, 4.71], [11.16, 7.61, 2.48], [7.06, 1.43, 6.22], [5.21, 10.77, 6.32], [10.11, 9.67, 8.06], [9.89, 5.08, 6.65], [10.99, 5.41, 9.5], [5.6, 10.4, 3.39], [2.59, 2.33, 9.02], [5.66, 8.98, 1.08], [6.6, 2.54, 10.57], [1.12, 9.43, 9.46], [3.44, 8.95, 10.56], [6.81, 0.01, 8.34], [4.16, 4.14, 7.95], [0.0, 7.27, 7.32], [9.73, 1.03, 5.63], [2.84, 2.34, 6.44], [3.8, 2.62, 0.07], [10.45, 5.35, 1.22], [4.11, 1.32, 4.06], [4.93, 1.67, 7.88], [0.74, 10.0, 3.26], [5.3, 0.03, 10.64], [9.59, 8.37, 5.49], [8.63, 6.54, 8.88], [8.36, 4.05, 4.84], [8.32, 10.84, 2.12], [6.22, 4.11, 6.35], [10.39, 1.44, 3.13], [2.98, 10.29, 4.66], [7.92, 1.36, 3.75], [2.52, 8.09, 2.99], [1.24, 5.2, 5.49], [1.62, 7.02, 10.47], [0.65, 9.93, 5.94], [8.24, 2.39, 1.61], [3.48, 5.72, 4.24], [9.92, 2.9, 10.73], [2.38, 7.7, 5.93], [6.58, 9.17, 9.89], [10.96, 0.46, 9.5], [6.14, 3.7, 3.64], [1.25, 2.02, 0.07]], "Si": [[6.8, 4.49, 4.88], [9.07, 1.06, 2.29], [1.39, 10.47, 4.67], [5.49, 4.94, 7.53], [1.88, 8.63, 10.64], [2.44, 2.85, 10.54], [1.41, 5.67, 9.65], [9.88, 4.57, 5.13], [11.03, 5.99, 2.59], [6.71, 10.8, 9.84], [6.77, 8.32, 11.25], [10.85, 10.05, 9.41], [5.94, 0.65, 7.15], [2.12, 4.88, 4.09], [10.84, 1.7, 4.66], [3.62, 2.61, 7.78], [8.12, 8.82, 5.12], [7.5, 5.82, 9.76], [8.17, 0.75, 5.28], [5.91, 7.19, 5.7], [1.15, 8.66, 2.39]]}}, "density": {"method": "The volume that VASP's r²SCAN+rVV10 gave after the learned potential's quench.", "known_error": "It was 4% from the measured density (root mean square) in 45 oxide glasses and dense films.", "g_per_cm3": 2.55}, "thermal_conductivity": {"method": "Calculated by the harmonic theory of Allen and Feldman, in r²SCAN+rVV10 without spin, by our plane-wave PAW DFT code. That relaxed the cell's atoms again at its volume, to 0.003 eV/Å, and found its force constants by perturbation theory, at 500 eV and Γ. They were interpolated to 4×4×4 wavevectors, with the long-ranged forces of the Born charges. A mode's diffusivity sums its couplings to the others by the heat flux, and we gave that sum's delta function a Gaussian's standard deviation of 1.4 meV, which is four spacings of the lower half of the modes. The modes have Bose–Einstein statistics, and the structure is frozen at every temperature. Anharmonicity, the long free paths of sound waves, any electrons' heat and a film's interfaces are left out.", "known_error": "It usually reads low, and it failed its check on films. For about 55 bulk oxide glasses at room temperature, it gave a median 0.8 of the measured value, and 0.65 to 1.1 for eight in ten. About a quarter of those were measured as diffusivities, which we multiplied by our own heat capacities. For 19 oxide and nitride films the median was 0.8 too, but that range was 0.5 to 1.6, and it predicted the changes between one laboratory's films no better than assuming none. In–Zn and In–Ga–Zn oxides read 0.45 to 0.75, and no oxide of Hf or Zr could be checked. Other temperatures are nearly unchecked, and the cold values can be much lower still, as Si₃N₄'s was at 100 K.", "at_300_k_w_per_m_k": 0.902, "along_x_y_and_z_at_300_k_w_per_m_k": [0.846, 0.932, 0.928], "by_temperature_w_per_m_k": {"100 K": 0.438, "150 K": 0.617, "200 K": 0.743, "250 K": 0.834, "300 K": 0.902, "400 K": 0.995, "500 K": 1.05, "600 K": 1.09}}, "dielectric_response": {"method": "Perturbation theory in r²SCAN+rVV10 by our DFT code, on a shifted 2×2×2 mesh, with the ions' part from the harmonic modes at Γ. One soft mode can dominate that part in a cell.", "known_error": "These weren't themselves checked against measurements. In 356 oxide cells both constants were a median 2% above those of a method in VASP, whose static constant erred by about 25% against measured oxides. That one was 1.6 to 1.8 times too high for five of nine films with much La or Zr, and only 0.4 to 0.6 of the four highest measured constants, those of Nb₂O₅, SrTa₂O₆, LaLuO₃ and a bismuth borate.", "electronic_dielectric_constant": 2.32, "static_dielectric_constant": 4.75, "mean_born_charges_e": {"Al": 2.67, "Ge": 3.04, "O": -1.65, "Si": 3.22}}, "run_times": ["r²SCAN+rVV10 relaxation, perturbation theory with a field and Allen–Feldman sums in our DFT code (102 atoms): 414 s on 16 vCPUs (AMD EPYC)."]}